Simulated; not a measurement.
{"series": "Adatoms on two layers of pseudomorphic Nb on W(110)", "what_changes": "the adatom", "about": "These values are gathered from the members' own records, and the series may have further members that aren't given here. A pair of members is compared in the methods that have both. The methods disagree on it if two put it in opposite orders, each by more than any stated margin, and it's otherwise too close to tell if one is within that margin. Signs are counted likewise. A percentage is null where the mean size is within the margin. Agreement between methods doesn't show that they're right.", "quantities": [{"quantity": "barrier for hopping, in the easiest direction, in eV", "methods_and_checks": ["Plane-wave PAW in the DFT code. Sites and paths were searched on a learned potential that was corrected to each member's first method, and were converged in every semilocal one, while any hybrid's values are single points. A barrier for hopping is the highest saddle on the lowest route that was found from the adatom's lowest site to a copy of it, less that site's energy. On flat faces, mostly of metals, r²SCAN+rVV10's barriers have a median error of 26% against 87 measurements, which misses our mark of 20%. No strained, capped, alloyed or partly covered metal was among them."], "members": [{"member": "Cu", "r²SCAN+rVV10": 0.258, "PBEsol": 0.274, "RPBE": 0.229}, {"member": "Nb", "note": "Its own record lists a doubt.", "r²SCAN+rVV10": 0.157, "PBEsol": 0.157, "RPBE": 0.171}, {"member": "Mo", "r²SCAN+rVV10": 0.236, "PBEsol": 0.261, "RPBE": 0.237}, {"member": "Ru", "r²SCAN+rVV10": 0.386, "PBEsol": 0.42, "RPBE": 0.389}, {"member": "W", "r²SCAN+rVV10": 0.372, "PBEsol": 0.387, "RPBE": 0.36}], "agreement": {"margin": 0.02, "all methods": {"on_each_member's_sign": {"agree": 5, "disagree": 0}, "on_each_pair's_order": {"agree": 8, "disagree": 0, "too_close_to_tell": 2}}, "PBEsol against r²SCAN+rVV10": {"on_each_member's_sign": {"agree": 5, "disagree": 0}, "on_each_pair's_order": {"agree": 8, "disagree": 0, "too_close_to_tell": 2}, "mean_difference": 0.018, "mean_absolute_difference_as_percent_of_the_mean_size": 6.4, "mean_absolute_difference_in_changes_between_members_as_percent_of_their_mean_size": 13.1}, "RPBE against r²SCAN+rVV10": {"on_each_member's_sign": {"agree": 5, "disagree": 0}, "on_each_pair's_order": {"agree": 8, "disagree": 0, "too_close_to_tell": 2}, "mean_difference": -0.0046, "mean_absolute_difference_as_percent_of_the_mean_size": 4.2, "mean_absolute_difference_in_changes_between_members_as_percent_of_their_mean_size": 17.0}}}, {"quantity": "adsorption energy, in eV", "methods_and_checks": ["Plane-wave PAW in the DFT code. Sites and paths were searched on a learned potential that was corrected to each member's first method, and were converged in every semilocal one, while any hybrid's values are single points. An adsorption energy is from the clean slab and the free atom, and is negative where the atom binds. Against 26 measured adsorption energies of metal atoms, nearly all on metals, r²SCAN+rVV10's median error is 26% (0.53 eV; always guessing the measured median gives 15%), and it binds too strongly in 21. That misses our mark of 10%."], "members": [{"member": "Cu", "r²SCAN+rVV10": -3.762, "PBEsol": -3.727, "RPBE": -2.998}, {"member": "Nb", "note": "Its own record lists a doubt.", "r²SCAN+rVV10": -4.875, "PBEsol": -5.644, "RPBE": -4.604}, {"member": "Mo", "r²SCAN+rVV10": -3.74, "PBEsol": -4.852, "RPBE": -3.719}, {"member": "Ru", "r²SCAN+rVV10": -5.848, "PBEsol": -6.811, "RPBE": -5.483}, {"member": "W", "r²SCAN+rVV10": -5.308, "PBEsol": -6.199, "RPBE": -5.039}], "agreement": {"margin": 0.02, "all methods": {"on_each_member's_sign": {"agree": 5, "disagree": 0}, "on_each_pair's_order": {"agree": 9, "disagree": 1}}, "PBEsol against r²SCAN+rVV10": {"on_each_member's_sign": {"agree": 5, "disagree": 0}, "on_each_pair's_order": {"agree": 9, "disagree": 1}, "mean_difference": -0.74, "mean_absolute_difference_as_percent_of_the_mean_size": 16.0, "mean_absolute_difference_in_changes_between_members_as_percent_of_their_mean_size": 43.2}, "RPBE against r²SCAN+rVV10": {"on_each_member's_sign": {"agree": 5, "disagree": 0}, "on_each_pair's_order": {"agree": 9, "disagree": 1}, "mean_difference": 0.338, "mean_absolute_difference_as_percent_of_the_mean_size": 7.2, "mean_absolute_difference_in_changes_between_members_as_percent_of_their_mean_size": 27.5}}}]}